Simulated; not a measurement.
{"capacitor": "A film of polar (Pca2₁) Hf₀.₅Zr₀.₅O₂ (111), 6 cation planes thick, at the polar bulk's lattice, between Mo(111) electrodes", "model": "It's a periodic stack at 0 K, which starts as one domain with abrupt, coherent interfaces, though the search may move their outermost anions. One slab of the electrode joins the film's top to the next image's bottom, which shorts the capacitor. The cell's area is 45.3 Å², each plane has 4 of the film's cations, and the electrodes are strained onto it. The alloy is one ordered arrangement, with the same composition in every layer, so its gap can differ from a random alloy's. Unless a change is named, the film starts stoichiometric, with each face ending in a whole plane of O, one for each outermost cation. Its polar axis is at about 55° to its normal. Polarisation is counted from the cubic fluorite's, with every O kept between its two planes of cations.", "method": "Plane-wave PAW DFT in VASP 6.6.1 at 520 eV, with 4 irreducible k-points, Gaussian smearing of 0.15 eV and no spin. For each face the learned potential PET-MAD proposed structures, from a basin-hopping search of the registry and the outermost atoms' places, at one orientation of the electrode. Where it found several low ones, they were ranked by three DFT steps each, in a film of 4 cation planes whose middle was held as in the bulk. The whole stack's atoms and its third cell vector were then relaxed in r²SCAN+rVV10, with PET-MAD proposing the steps. Every other method is a single point on that structure. A barrier is the distance from the Fermi level to the film's band edge, extrapolated to its outermost cations along the straight line of the electrostatic potential at its middle's atoms, whose slope is the field. In a polar (001) fluorite that line is fitted with a tail from each face, which falls to 31% a plane, so its field is the one that the middle would have without the faces' distortions. r²SCAN+rVV10's edges are those of a crystal that repeats the film's middle, on a Γ-centred mesh and without spin–orbit coupling. Each other method's edges are those, moved by its difference from r²SCAN+rVV10 in the bulk. r²SCAN+rVV10, PBEsol, LDA and RPBE, whose gaps are too small, are each self-consistent in the whole stack, as is TASK, whose gap is wider. The values with HSE06's edges keep r²SCAN+rVV10's potential and Fermi level in the stack. The polarisation is the Berry phase of the crystal that repeats the middle, and the displacement field adds the electrons' response to the film's field, by PBEsol's optical permittivity. A layer's offset is null where it lacks a fifth or more of the bulk's anions. A contact is a pair within 1.2 times the sum of its covalent radii, and isn't a bond where anions lie between two metals.", "known_errors": "These ideal interfaces miss our marks against measured ones, which are rough, oxidised and full of defects. Our 52 barriers with HSE06's edges are a mean of 0.6 eV (28%) off, counting three that we couldn't calculate as wholly wrong, and their changes between electrodes 0.47 eV (94%), with 71% of signs right. In GaN the Fermi level always came out too near the valence band, by up to 1.2 eV. In our own tests, HSE06 in the whole stack differed from its edges alone by a mean of 0.15 eV, and by up to 0.7 (25%). An electrode twice as thick moved two stacks' barriers by up to 0.07 eV (3%), and Quantum ESPRESSO matched VASP's PBEsol barriers to a mean of 0.01 eV (under 1%). The barriers' changes on switching also miss our mark. Eight are a mean of 0.7 eV (130%) from measured ones, which is worse than guessing no change. SrRuO₃'s screening length on BaTiO₃ is 2.1 and 3.4 times two measured ones. An electrode twice as thick moved two stacks' changes by 0.05 eV (14 and 10%). Faces of nearly the same energy can have very different barriers, and the search can miss a lower one. Between HfO₂, Hf₀.₅Zr₀.₅O₂ and ZrO₂ on one electrode, beyond the usual shift between those films, 30% of the barriers differed by over 0.25 eV (14% of their mean), and the worst by 2.5 eV, which can reverse the change on switching. So such a difference may come from the face that was found, and not from the film or electrode.", "numerical_checks": "The relaxation took 5 DFT points, and left a largest force of 0.017 eV/Å. A single point with spin ended with no moment over 0.05 µB. A finer k-mesh moves PBEsol's barriers by up to 0.007 eV (0.2% of its gap), and the voltage across the film from 0.247 to 0.244 V (by 1%).", "doubts": ["The electrode is strained by up to 7.2%."], "the_film's_bulk": {"lattice": "stress-free", "atoms_in_its_cell": 12, "that_cell's_r²SCAN+rVV10_edges_A": [5.245, 5.035, 5.057], "angles_deg": [90.0, 90.0, 90.0], "gaps_eV": {"r²SCAN+rVV10": 4.59, "PBEsol": 4.03, "LDA": 3.97, "RPBE": 4.14, "TASK": 5.33, "HSE06": 5.75}, "the_polar_phase's_r²SCAN+rVV10_polarisation_across_the_film_uC_per_cm2": 31.9, "its_PBEsol_optical_permittivity": 5.31}, "the_electrodes": {"crystal": "bcc Mo", "face": "Mo(111)", "r²SCAN+rVV10_bulk_a_b_c_A": [3.14, 3.14, 3.14], "principal_strains_to_fit_the_film_percent": [-4.8, -7.2], "atomic_planes": 9, "atoms_in_its_first_plane": {"Mo": 3}}, "on_switching": {"about": "The downward state is the upward one inverted. Each polarity has its own lowest interfaces, so these include any change in their bonding or registry, which a real electrode may not follow. The effective screening length is ε₀ times the barrier's change over the displacement field's, and is negative where that bonding outweighs the imperfect screening.", "either_electrode": {"electron_barrier_with_the_polarisation_pointing_away_less_towards_it_eV": {"r²SCAN+rVV10": -0.31, "PBEsol": -0.25, "LDA": -0.23, "RPBE": -0.26, "TASK": -0.37, "the_methods_agree_in_sign": "yes", "PBEsol_on_a_finer_k-mesh": -0.24}, "r²SCAN+rVV10_effective_screening_length_A": -0.037}}, "polarised_upwards": {"outcome": "It stays polar, with 114% of the bulk's polarisation across its middle.", "between_the_outermost_cation_planes_A": 14.73, "barriers_at_the_bottom_and_top_eV": {"HSE06's edges on r²SCAN+rVV10's line-up": {"for_electrons": [1.31, 1.63], "for_holes": [4.45, 4.14]}, "r²SCAN+rVV10": {"for_electrons": [0.89, 1.2], "for_holes": [3.72, 3.4]}, "PBEsol": {"for_electrons": [0.74, 0.99], "for_holes": [3.3, 3.05]}, "LDA": {"for_electrons": [0.69, 0.92], "for_holes": [3.3, 3.07]}, "RPBE": {"for_electrons": [0.79, 1.05], "for_holes": [3.37, 3.1]}, "TASK": {"for_electrons": [1.12, 1.49], "for_holes": [4.22, 3.85]}, "PBEsol_on_a_finer_k-mesh": {"for_electrons": [0.74, 0.98], "for_holes": [3.3, 3.06]}}, "upward_field_in_the_film_MV_per_cm": {"r²SCAN+rVV10": 2.1, "PBEsol": 1.7, "LDA": 1.6, "RPBE": 1.8, "TASK": 2.5}, "r²SCAN+rVV10_in_the_middle": {"upward_polarisation_of_its_structure_at_no_field_uC_per_cm2": 36.4, "upward_displacement_field_uC_per_cm2": 37.4, "strain_across_the_film_percent": -0.1}, "r²SCAN+rVV10_cation_planes_from_the_bottom": {"height_A": [0.0, 2.95, 5.9, 8.85, 11.79, 14.73], "cations'_offset_above_their_layer's_anions_A": [0.18, 0.19, 0.19, 0.19, 0.19, 0.25], "that_offset_in_the_bulk_A": [0.17, 0.17, 0.17, 0.17, 0.17, 0.17], "states_at_the_Fermi_level_per_eV_and_cation": [0.082, 0.0048, 0.00026, 0.00034, 0.0055, 0.099], "nearest_phase_of_each_layer": ["polar upwards", "polar upwards", "polar upwards", "polar upwards", "polar upwards", "polar upwards, but distorted"], "cations'_mean_Bader_charge_e": [2.52, 2.67, 2.67, 2.67, 2.67, 2.46]}, "r²SCAN+rVV10_interfaces": {"bottom": {"outermost_cations_to_the_electrode's_first_plane_A": 2.52, "that_plane's_buckling_A": 0.13, "outermost_non-metals'_heights_beyond_those_cations_A": {"O": [0.5, 0.68, 1.08, 1.26]}, "contacts_from_the_film_to_the_electrode": [{"pair": "O–Mo", "per_nm2": 15.5, "shortest_and_mean_A": [2.09, 2.23]}, {"pair": "Hf–Mo", "per_nm2": 15.5, "shortest_and_mean_A": [2.93, 3.54]}, {"pair": "Zr–Mo", "per_nm2": 15.5, "shortest_and_mean_A": [2.93, 3.43]}], "Bader_charge_of_the_electrode's_nearer_half_e_per_nm2": 2.55, "outermost_non-metals'_mean_Bader_charges_e": {"O": -1.3}, "search": "PET-MAD relaxed 192 structures, and DFT tried 4. In J/m² over the chosen one they had 0.01, 0.03, 0.00, 0.05 in r²SCAN+rVV10, roughly, and -0.06, -0.01, 0.00, 0.02 on PET-MAD."}, "top": {"outermost_cations_to_the_electrode's_first_plane_A": 2.66, "that_plane's_buckling_A": 0.09, "outermost_non-metals'_heights_beyond_those_cations_A": {"O": [-0.29, 0.59, 0.7, 0.81]}, "contacts_from_the_film_to_the_electrode": [{"pair": "O–Mo", "per_nm2": 6.6, "shortest_and_mean_A": [2.02, 2.04]}, {"pair": "Hf–Mo", "per_nm2": 11.0, "shortest_and_mean_A": [3.09, 3.43]}, {"pair": "Zr–Mo", "per_nm2": 15.5, "shortest_and_mean_A": [3.12, 3.52]}], "Bader_charge_of_the_electrode's_nearer_half_e_per_nm2": -0.04, "outermost_non-metals'_mean_Bader_charges_e": {"O": -1.32}, "search": "PET-MAD relaxed 192 structures, and DFT tried 3. In J/m² over the chosen one they had 0.00, 0.16, 0.19 in r²SCAN+rVV10, roughly, and 0.00, 0.08, 0.21 on PET-MAD."}}, "r²SCAN+rVV10_structure": {"formula": "O48Hf12Zr12Mo27", "cell_A": [[-3.486, 6.227, 0.0], [-7.27, 0.0, 0.0], [1.572, 0.567, 27.52]], "only_these_atoms_are_printed": "those from 0.7 Å inside the outermost cations' planes to 3.7 Å outside", "atoms_x_y_z_A": "Mo -5.25 3.33 -3.47; Mo -8.79 5.43 -3.34; Mo -1.64 1.29 -3.26; Mo -2.99 3.46 -2.60; Mo -6.47 1.42 -2.51; Mo -6.38 5.26 -2.47; O -8.12 4.70 -1.26; O -1.04 1.65 -1.08; O -3.39 4.16 -0.68; O -5.74 1.21 -0.50; O -5.65 5.33 -0.36; Hf -3.67 6.16 -0.19; Zr -5.20 3.19 -0.01; Zr -4.02 0.04 0.04; Hf -8.93 3.25 0.16; O -3.43 2.00 0.52; O -5.05 5.53 14.14; O -8.63 3.59 14.44; Hf -6.78 4.33 14.49; Zr -3.29 4.20 14.75; Zr -1.03 1.28 14.76; Hf -4.91 1.39 14.93; O -6.55 0.01 15.32; O -2.93 1.91 15.44; O -5.21 3.44 15.54; Mo -9.73 6.01 17.34; Mo -2.57 1.85 17.42; Mo -5.95 3.83 17.42; Mo -7.25 5.94 18.15; Mo -7.36 1.84 18.23; Mo -3.60 3.94 18.34"}}, "run_times": ["r²SCAN+rVV10 relaxation of the film's bulk crystal in VASP (12 atoms): 830 s on 32 vCPUs (AMD EPYC).", "r²SCAN+rVV10, PBEsol, LDA, RPBE, TASK band edges of the film's bulk crystal in VASP (12 atoms): 117 s on 32 vCPUs (AMD EPYC).", "HSE06 band edges of the film's bulk crystal in VASP (12 atoms): 3,415 s on 32 vCPUs (AMD EPYC).", "r²SCAN+rVV10 Berry phases and PBEsol optical permittivity of the film's bulk crystal in VASP (12 atoms): 938 s on 32 vCPUs (AMD EPYC).", "r²SCAN+rVV10 relaxation of an electrode's bulk crystal in VASP (2 atoms): 164 s on 16 vCPUs (AMD EPYC).", "search for an interface's structure with the learned potential PET-MAD, 2 runs (63 atoms): 385 to 448 s each on 32 vCPUs (AMD EPYC).", "first relaxation of a capacitor with the learned potential PET-MAD, 7 runs (75 to 99 atoms): 12 to 21 s each on 8 vCPUs (AMD EPYC, Intel Xeon).", "r²SCAN+rVV10 relaxation of a capacitor in VASP, with steps from PET-MAD, 7 runs (75 to 99 atoms): 680 to 1,770 s each on 32 vCPUs (AMD EPYC).", "r²SCAN+rVV10 single point of a capacitor in VASP, with Bader charges by critic2 (99 atoms): 756 s on 32 vCPUs (Intel Xeon).", "PBEsol, LDA, RPBE single points of a capacitor in VASP (99 atoms): 793 s on 32 vCPUs (Intel Xeon).", "PBEsol single point of a capacitor in VASP (99 atoms): 804 s on 32 vCPUs (AMD EPYC).", "r²SCAN+rVV10 single point of a capacitor with spin in VASP (99 atoms): 1,648 s on 32 vCPUs (AMD EPYC).", "TASK single point of a capacitor in VASP (99 atoms): 879 s on 32 vCPUs (AMD EPYC).", "r²SCAN+rVV10 band edges and Berry phase of a crystal that repeats the film's middle in VASP (12 atoms): 83 s on 32 vCPUs (Intel Xeon)."]}